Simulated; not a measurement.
{"step": "SiF2I2* → SiFI2* + F*", "face": "δ-Ni₂Si(100)", "about": "Part of a network of reactions for the thermal atomic layer deposition of Ni2Si on itself. The slab was cut from the crystal at rev-vdW-DF2's lattice (a = 5.016, b = 3.715, c = 7.040 Å), and is 6.9 Å thick, with its lowest 44% of atoms held and Ni outermost. In rev-vdW-DF2 it had the lowest surface energy, by only 1 to 3%, of 57 endings of 9 low-index faces that aren't polar, each in its smallest cell, at chemical potentials midway between those of the film's equilibria with its two neighbouring solids. In rev-vdW-DF2's tests of this slab with Cl, CO and an adatom, a finer k-mesh than the energies' moved an energy of adsorption by up to 0.007 eV (0.5%), a wider cell (where the site was the same) by 0.009 eV (0.7%), and more held layers by 0.07 eV (5.0%), where the percentages are of those energies' mean size. The film is taken to be this form of the crystal, though it may grow in another, or be amorphous.", "method": "Plane-wave PAW DFT in our DFT code. rev-vdW-DF2 made the structures and vibrations, from starts that learned potentials proposed, and r²SCAN+rVV10, optB88-vdW and RPBE are single points on those structures. optB88-vdW is close kin to rev-vdW-DF2, so their agreement shows little, and RPBE has no dispersion, so it binds large fragments too weakly. A star marks what is adsorbed. Each fragment is alone in its cell on a clean face, where a film that grows is crowded and rough. Energies are electronic, with no zero-point energy unless they say so. The slab is Ni48Si24, with its lowest 32 atoms held, in a cell of 1.05 nm² by 25 Å, with a dipole correction. Its k-mesh is 2×2 shifted for structures and 3×3 for energies, which are extrapolated from a Gaussian smearing of 0.2 eV. Each energy had a search for lower electronic states. rev-vdW-DF2's also tested for a magnet, and the other methods have spin only where it found one. Wavenumbers are with the slab held still, so by the reduced mass the stretch of a bond to one of its atoms is too low, by up to about half where that atom is much the lighter. Reactants and products are each at their lowest found, and apart, from runs that aren't among those timed here. For a metal complex that any cycle doses, a whole silane, H2, O2, O3 and N2O, that is only among the forms in which it lands from the gas. Free molecules and solids were relaxed in rev-vdW-DF2 too, in cells and meshes of their own, and each method has one cutoff for them and the slab. Atoms count as bonded within 1.22 times the sum of their covalent radii plus 0.1 Å, and hollows of different stacking aren't told apart.", "search": "The learned potential PET-MAD began 36 scans and 80 guesses with the bonds half made, and refined the lowest. Another learned potential climbed from 32 copies of the lowest tops. DFT tried 4 of the lowest paths, and a lower one may exist. Moves between sites and conformers are taken to be faster than the step. One calculator jumped between all these structures, which is the likely cause of any warning on its trajectory's energy.", "known_errors": ["Against 15 barriers of small molecules on Ru, Rh, Ir and NiAl, derived from measurements (three are those of functionals that match molecular beams, one of them RPBE), the mean absolute error was 0.41 eV (46% of the mean size) in rev-vdW-DF2, 0.50 (55%) in r²SCAN+rVV10, 0.35 (39%) in optB88-vdW and 0.16 (18%) in RPBE. On average rev-vdW-DF2 put the 7 from the gas 0.56 eV (77%) too low, the 5 splittings on the surface 0.29 eV (31%) too low and the 3 recombinations 0.28 eV (22%) too high. In rev-vdW-DF2, 29 differences between them of over 0.2 eV (0.87 on average) were 58% off, and 86% had the right sign. So rev-vdW-DF2 missed our pass mark (0.2 eV and 25%, with differences under 50% off and 85% right in sign). RPBE met it. Trends between faces are barely tested. No measured case had a halogen, a precursor or a large ligand, or was on Mo or a silicide.", "A random 162 steps were searched again on PET-MAD alone, about three times as hard and from another seed. In rev-vdW-DF2 its top was over 0.1 eV lower (about 14% of a typical barrier) in 24, and that much higher in 11. Only 10 of the lower ones were converged saddles that lead to the products, and those were at most 0.5 eV lower.", "As a test of the program alone, VASP made r²SCAN+rVV10 single points on the same structures for 1099 steps of smaller fragments without spin. Its barriers differed from our DFT code's by a mean 0.004 eV (0.6% of their mean size), and by at most 0.03."], "outcome": "On the lowest proposed path DFT couldn't converge this step's saddle, so the barrier is only an estimate, which may be too high or too low. The top is no stationary point: DFT relaxed it with its reacting coordinates held where PET-MAD's path was highest, and with springs on any other bond within the adsorbate that was about to part. Its distances from the slab were held too, as a first relaxation slid away from that point or was otherwise unsound. ", "reaction_energy_eV": {"rev-vdW-DF2": -0.71, "r²SCAN+rVV10": -0.7, "optB88-vdW": -0.61, "RPBE": -0.49, "range": "0.22 eV, 35% of their mean size (0.10 eV without RPBE)", "signs": "agree"}, "in_rev-vdW-DF2": {"apart": {"SiF2I2*": "I to 1 Ni (×2)", "F*": "F to 1 Si", "SiFI2*": "Si to 2 Ni; I to 2 Ni; I to 1 Ni"}, "at_the_top": {"bonds_to_the_slab_Å": {"I4–Ni(s)": [2.52], "I5–Ni(s)": [2.53]}, "own_bonds_Å": {"F1–Si2": 1.6, "Si2–F3": 1.59, "Si2–I4": 2.48, "Si2–I5": 2.45}, "bader_charge_e": 0.11, "bader_charges_e": {"F1": -0.86, "Si2": 2.46, "F3": -0.85, "I4": -0.3, "I5": -0.35}, "work_function_eV": {"clean": 4.95, "with_it": 4.33}, "d_band_centre_of_the_bonded_atoms_when_clean_eV": -1.33, "largest_move_of_a_slab_atom_Å": 0.17, "wavenumbers_cm-1": "10 23 26 61 75 91 97 142 145 182 201 345 416 813 894", "structure_Å": "F1 0.00 0.00 1.99; Si2 -1.06 -0.83 2.86; F3 -0.68 -0.50 4.37; I4 -3.39 -0.06 2.57; I5 -0.74 -3.24 2.54; Ni(s) -3.60 -0.17 0.06; Ni(s) -0.94 -2.70 0.07"}}, "notes": ["SiF2I2* is taken as it lands from the gas, with no full bond from its Si to the slab. A form with one may be much lower, and may be the one in which it lands on another face.", "Past the top further bonds part, to give SiFI* + F* + I*, so the path doesn't end at the equation's products, and any backward rate follows only from detailed balance."], "run_times": ["a search for a fragment's poses with the learned potential PET-MAD (77 atoms): 607 s on 16 vCPUs (AMD EPYC).", "a search for a step's saddles with the learned potential PET-MAD (77 atoms): 2,946 s on 16 vCPUs (AMD EPYC).", "rev-vdW-DF2 search for a saddle and its ends in our DFT code, with the learned potential PET-MAD choosing the steps (77 atoms): 3,508 s on 16 vCPUs (AMD EPYC).", "rev-vdW-DF2 relaxation of a slab in our DFT code (72 atoms): 23 s on 16 vCPUs (AMD EPYC).", "rev-vdW-DF2 single point on a slab in our DFT code, with a search for lower electronic states, 3 runs (72 to 77 atoms): 17 to 242 s each on 16 vCPUs (AMD EPYC).", "r²SCAN+rVV10 single point on a slab in our DFT code, with a search for lower electronic states, 2 runs (72 to 77 atoms): 100 to 338 s each on 16 vCPUs (AMD EPYC, Intel Xeon).", "optB88-vdW single point on a slab in our DFT code, with a search for lower electronic states, 2 runs (72 to 77 atoms): 37 to 64 s each on 16 vCPUs (AMD EPYC).", "RPBE single point on a slab in our DFT code, with a search for lower electronic states, 2 runs (72 to 77 atoms): 30 to 187 s each on 16 vCPUs (AMD EPYC, Intel Xeon).", "searches for saddles and their ends with a learned potential, and not DFT (77 atoms): 15 s on one shared H100.", "rev-vdW-DF2 relaxation of a held top in our DFT code, with the learned potential PET-MAD choosing the steps (77 atoms): 158 s on 16 vCPUs (AMD EPYC).", "rev-vdW-DF2 force constants of an adsorbate by finite differences in our DFT code (77 atoms): 518 s on 16 vCPUs (AMD EPYC)."]}